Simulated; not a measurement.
{"subject": "Segregation of Ag to the coincidence interface of Cu(111) with Mo(110)", "series": ["Guests at the coincidence interface of Cu(111) with Mo(110), in which the guest changes", "Ag at the interfaces of Cu (fcc), in which the other material or the faces that meet changes"], "method": "Plane-wave PAW r²SCAN, at a cutoff of 450 eV, with no spin–orbit coupling, zero-point energy or entropy. The periodic cell has 184 sites and one guest for every 1.11 nm² of the interface, 8.8 Å from its images. Its size is fixed, and its second interface, whose atoms are held, is 12.6 Å away across the Cu. The learned potential PET-MAD proposed forms at the interface from 27 starts. r²SCAN relaxed 8 of those forms, mostly the likeliest to be lowest. The perfect crystal, in a cell of 108 sites, was searched likewise. The starts had the guest both on sites and in holes, and an atom that it replaces goes to the perfect crystal. A guest beside a vacancy wasn't tried, and a large one may lie lower there. Nor was it tried on the sites of the Mo or inside that, where it may lie lower. Relaxations ran to 0.015 eV/Å, looser than the program's default, on 3 k-points with a Gaussian smearing of 0.25 eV. Each energy is a single point on 24 k-points, at a smearing of 0.15 eV, with a search for lower electronic states, extrapolated to no smearing. In those the program solves a few k-points and interpolates to the rest, which isn't its default, and the search's trials take a coarser mesh. The other cells' meshes are about as dense. The other methods are such single points on r²SCAN's lowest structures, scaled to their own volume of Cu: PBEsol (360 eV, lengths × 0.9964) and RPBE (360 eV, lengths × 1.0269). Neighbours are an element's atoms up to 1.25 times as far as its nearest. A segregation energy is a form's energy less that of the guest's lowest form in the perfect crystal, so a negative one means that the interface binds it. Whether the guest would dissolve or precipitate isn't tested.", "known_errors": "In our tests on 6 cases at interfaces, twice the area moved the lowest segregation energy by 0.04 eV on average (8% of the mean size, and at most 0.11 eV), and the change in the work of separation by 0.07 eV on average (8% of the mean size, and at most 0.18 eV). Harder searches on other potentials found a form over 0.05 eV lower, in the bulk or at the interface, in none of 20 random cases, and on the faces in 4 of 20. None of those tests had a compound wire or SiO2. ", "lab_check": "Too few measurements could be compared to pass or fail our segregation energies at interfaces. Against the only one, a loosely measured enthalpy at Al's interface with Al₂O₃, r²SCAN bound the guest too weakly, by 57% of the measured size.", "clean_interface": {"method": "r²SCAN", "surface_cells_of_wire_and_partner": [10, 8], "angle_between_their_shortest_lattice_vectors_deg": 5.3, "wire_strain_percent": 0, "partner_principal_strains_percent": [0.3, -1.7], "wire_thickness_A": 12.6, "partner_thickness_A": 9.0, "wire_atoms_in_a_full_layer": 20, "wire_atoms_added_at_the_interface": 0, "wires_outer_layers": [{"atoms": 20, "spacing_from_the_partners_first_layer_A": 2.26}], "pairs_across_the_interface": {"Cu-Mo": {"shortest_A": 2.63, "within_3.43_A": {"pairs_per_nm2": 54.2, "mean_A": 2.83}}}, "work_of_separation_J_m2": 3.59, "work_of_parting_one_layer_within_the_wire_J_m2": 3.09, "found_by": "learned potentials' searches over translations and the number of the wire's atoms, with the lowest forms relaxed in r²SCAN. The orientation and termination were chosen, and the interface was kept sharp."}, "in_the_perfect_crystal": [{"form": "in place of Cu", "r²SCAN": {"site_without_the_guest": {"neighbours": "12 Cu at a mean 2.53 Å", "Voronoi_volume_A3": 11.4}, "guest_to_neighbours_A": {"Cu": [2.59, 2.59, 2.59, 2.59, 2.59, 2.59, 2.59, 2.59, 2.59, 2.59, 2.59, 2.59]}, "guest_Voronoi_volume_A3": 12.3, "largest_move_of_the_host_A": 0.06, "guest_Bader_charge_e": -0.17}}], "at_the_interface": [{"form": "in place of Cu, 3.2 Å from the plane", "such_places_per_nm2": 1.81, "r²SCAN": {"site_without_the_guest": {"neighbours": "12 Cu at a mean 2.54 Å", "Voronoi_volume_A3": 11.6}, "guest_to_neighbours_A": {"Cu": [2.57, 2.57, 2.59, 2.59, 2.6, 2.6, 2.61, 2.61, 2.61, 2.61, 2.64, 2.73]}, "guest_Voronoi_volume_A3": 12.5, "largest_move_of_the_host_A": 0.1, "guest_Bader_charge_e": -0.17, "segregation_energy_eV": -0.08}}, {"form": "in place of Cu, 3.2 Å from the plane", "such_places_per_nm2": 3.61, "r²SCAN": {"site_without_the_guest": {"neighbours": "12 Cu at a mean 2.54 Å", "Voronoi_volume_A3": 11.6}, "guest_to_neighbours_A": {"Cu": [2.56, 2.57, 2.58, 2.59, 2.59, 2.59, 2.6, 2.6, 2.61, 2.62, 2.63, 2.71]}, "guest_Voronoi_volume_A3": 12.5, "largest_move_of_the_host_A": 0.11, "guest_Bader_charge_e": -0.17, "segregation_energy_eV": -0.06}}, {"form": "in place of Cu, 3.2 Å from the plane", "such_places_per_nm2": 1.81, "r²SCAN": {"site_without_the_guest": {"neighbours": "12 Cu at a mean 2.53 Å", "Voronoi_volume_A3": 11.5}, "guest_to_neighbours_A": {"Cu": [2.57, 2.57, 2.57, 2.58, 2.58, 2.59, 2.59, 2.6, 2.63, 2.63, 2.65, 2.65]}, "guest_Voronoi_volume_A3": 12.4, "largest_move_of_the_host_A": 0.11, "guest_Bader_charge_e": -0.18, "segregation_energy_eV": -0.02}}, {"form": "in place of Cu, 3.2 Å from the plane", "such_places_per_nm2": 3.61, "r²SCAN": {"site_without_the_guest": {"neighbours": "12 Cu at a mean 2.53 Å", "Voronoi_volume_A3": 11.5}, "guest_to_neighbours_A": {"Cu": [2.56, 2.57, 2.58, 2.58, 2.59, 2.59, 2.6, 2.6, 2.6, 2.63, 2.63, 2.65]}, "guest_Voronoi_volume_A3": 12.4, "largest_move_of_the_host_A": 0.12, "guest_Bader_charge_e": -0.18, "segregation_energy_eV": -0.02}}, {"form": "in place of Cu, 3.2 Å from the plane (the tightest site)", "such_places_per_nm2": 3.61, "r²SCAN": {"site_without_the_guest": {"neighbours": "12 Cu at a mean 2.53 Å", "Voronoi_volume_A3": 11.4}, "guest_to_neighbours_A": {"Cu": [2.56, 2.56, 2.57, 2.57, 2.58, 2.59, 2.6, 2.61, 2.61, 2.61, 2.62, 2.67]}, "guest_Voronoi_volume_A3": 12.4, "largest_move_of_the_host_A": 0.13, "guest_Bader_charge_e": -0.18, "segregation_energy_eV": -0.01}}, {"form": "in place of Cu, 1.1 Å from the plane (the roomiest site)", "such_places_per_nm2": 1.81, "r²SCAN": {"site_without_the_guest": {"neighbours": "9 Cu at a mean 2.55 Å and 3 Mo at a mean 2.77 Å", "Voronoi_volume_A3": 12.5}, "guest_to_neighbours_A": {"Cu": [2.55, 2.57, 2.57, 2.62, 2.62, 2.63, 2.64, 2.65, 2.65], "Mo": [2.75, 2.91, 2.91]}, "guest_Voronoi_volume_A3": 13.4, "largest_move_of_the_host_A": 0.13, "guest_Bader_charge_e": -0.29, "segregation_energy_eV": 0.0}}], "lowest_form": {"segregation_energy_eV": {"r²SCAN": -0.08, "PBEsol": -0.09, "RPBE": -0.15}, "agreement": "The methods agree on the sign. In r²SCAN, PBEsol and RPBE the interface binds the guest. They span 0.07 eV, or 47% of the largest."}, "cohesion": {"method": "The cell is parted between its two materials by 13 Å of vacuum, with a dipole correction, and relaxed. The change in the work of separation is the guest's energy on the faces less that in its lowest form at the interface (Rice and Wang's measure), so a positive one strengthens it and a negative one embrittles it. This is ideal brittle parting, with no plasticity, and it matters only as far as the guest gathers there. r²SCAN relaxed 4 of the potential's forms on the faces. The two materials stay joined at the cell's second interface.", "lab_check": "This sort missed its lab check, of the sign of a guest's effect on adhesion. With the guest in the lowest form that counted on either face, r²SCAN (in some cases r²SCAN+rVV10) had the right sign in 12 of 13 cases where it lowers a measured adhesion, and in 6 of 11 where it raises one (3 of 11 before we found values on oxides' faces unsound, and stopped counting them). With the guest kept on the wire's face those were 9 of 13 and 9 of 11. Most of the measurements are loose, and a bare face can be far more reactive than a real one.", "doubts": ["Some of these results are doubtful; see the notes after them."], "with_the_guest_on_the_face_of_the_wire": {"form": "in place of Cu, 0.3 Å beyond the outermost plane of the face of Cu", "r²SCAN": {"site_without_the_guest": {"neighbours": "9 Cu at a mean 2.52 Å"}, "guest_off_that_site_A": 0.32, "guest_to_neighbours_A": {"Cu": [2.61, 2.61, 2.61, 2.61, 2.62, 2.62, 2.74, 2.75, 2.75]}, "largest_move_of_the_host_A": 0.07, "guest_Bader_charge_e": -0.13, "change_in_work_function_eV": -0.01, "segregation_energy_eV": -0.6}, "change_in_work_of_separation_eV_per_guest": {"r²SCAN": -0.52, "PBEsol": -0.46, "RPBE": -0.37}, "at_this_coverage": {"r²SCAN": {"J_m2": -0.08, "percent_of_the_clean_work": -2.1}}, "agreement": "The methods agree on the sign. In r²SCAN, PBEsol and RPBE it lowers the work of separation of the interface. They span 0.15 eV, or 29% of the largest."}, "with_the_guest_on_the_face_of_the_other_material": {"form": "added, 2.2 Å beyond the outermost plane of the face of Mo", "r²SCAN": {"guest_to_neighbours_A": {"Mo": [2.75, 2.75, 3.05, 3.09]}, "largest_move_of_the_host_A": 0.06, "guest_Bader_charge_e": -0.25, "change_in_work_function_eV": -0.28, "segregation_energy_eV": -0.51}, "change_in_work_of_separation_eV_per_guest": {"r²SCAN": -0.43, "PBEsol": -0.34, "RPBE": -0.54}, "at_this_coverage": {"r²SCAN": {"J_m2": -0.06, "percent_of_the_clean_work": -1.7}}, "agreement": "The methods agree on the sign. In r²SCAN, PBEsol and RPBE it lowers the work of this parting, which isn't the easiest. They span 0.20 eV, or 37% of the largest."}, "notes_on_the_results": {"doubts": ["The clean Cu parts more easily within itself, so this isn't where the joint would break, and its own atoms may also gain by staying on the other face."]}}, "structure": {"about": "The lowest form at the interface, relaxed in r²SCAN, in Å, from the guest outwards. The interface is normal to z.", "cell": [[0.0, 8.758, 0.0], [-12.641, 0.0, 0.0], [0.0, 0.836, 21.565]], "atoms": "Ag 0.00 0.00 0.00; Cu -1.33 -0.57 2.13; Cu 1.33 -0.57 2.13; Cu 1.30 2.23 -0.04; Cu -1.30 2.23 -0.04; Cu 1.29 0.67 -2.15; Cu -1.30 0.67 -2.15; Cu 2.60 -0.07 -0.06; Cu -2.60 -0.07 -0.07; Cu 1.30 -2.26 -0.04; Cu -1.30 -2.26 -0.04; Cu 0.00 -1.55 -2.13; Cu 0.00 1.71 2.12; Cu 0.00 -2.69 2.09; Cu 0.00 2.85 -2.10; Cu -2.54 1.49 1.98; Cu 2.54 1.50 1.98; Cu 2.53 -1.55 -2.12; Cu -2.54 -1.55 -2.12; Mo 0.00 0.26 4.32; Cu -2.55 -2.88 2.00; Cu 2.55 -2.88 2.00; Cu 3.83 2.08 -0.10; Cu -3.83 2.08 -0.10; Cu 2.54 2.84 -2.13; Cu -2.55 2.84 -2.13; Cu -3.81 -0.86 1.97; Cu 0.00 -4.38 -0.02; Cu 3.81 -0.86 1.97; Cu -0.01 1.39 -4.18; Cu 3.81 0.63 -2.16; Cu -3.81 0.62 -2.16; Cu 1.25 -0.81 -4.18; Cu -1.27 -0.81 -4.18; Cu 1.27 -3.73 -2.11; Cu -1.27 -3.73 -2.11; Cu 3.83 -2.30 -0.09; Cu -3.83 -2.30 -0.09; Cu -1.28 3.83 2.06; Cu 1.29 3.83 2.06; Mo 1.58 -1.93 4.32; Mo -1.58 -1.93 4.31; Cu 2.57 4.33 -0.07; Cu -2.57 4.33 -0.07; Cu 2.52 1.37 -4.20; Cu -5.09 -0.15 -0.10; Cu 5.09 -0.15 -0.09; Cu -2.54 1.37 -4.20; Cu -0.01 -3.00 -4.18; Mo -1.58 2.46 4.29; Mo 1.58 2.46 4.30; Mo -3.16 0.31 4.27; Mo 3.16 0.31 4.27; Cu -3.79 3.52 1.97; Cu 3.79 3.52 1.97; Cu -5.05 1.21 2.01; Cu 5.05 1.21 2.01; Cu 1.25 3.57 -4.17; Cu -1.27 3.57 -4.17; Cu 3.78 -0.84 -4.21; Cu 5.06 -1.58 -2.17; Cu -3.80 -0.84 -4.21; Cu 2.51 -3.01 -4.18; Cu -5.07 -1.58 -2.17; Cu -2.53 -3.01 -4.18; Cu 3.80 -3.75 -2.15; Cu -3.81 -3.75 -2.15; Mo 0.00 -4.13 4.31; Cu 5.06 2.80 -2.17; Cu -5.07 2.80 -2.17; Cu -0.01 -0.03 -6.26; Cu -5.05 -3.17 2.02; Cu 5.05 -3.17 2.02; Cu -5.08 4.23 -0.09; Cu 5.08 4.23 -0.09; Cu -6.32 2.03 -0.09; Mo -4.74 -1.84 4.27; Mo 4.74 -1.84 4.28; Cu 3.78 3.54 -4.21; Cu -3.80 3.54 -4.21; Mo 3.16 -4.07 4.28; Mo -3.16 -4.07 4.27; Mo 1.58 0.29 6.51; Mo -1.59 0.29 6.51; Cu 6.32 0.61 -2.18; Cu 1.24 2.14 -6.25; Cu -6.32 -1.03 2.04; Cu -1.26 2.15 -6.25; Cu 2.49 -0.08 -6.24; Cu 5.05 1.33 -4.24; Cu -2.51 -0.08 -6.24; Cu -5.07 1.33 -4.24; Cu -6.32 -2.35 -0.08; Cu 1.24 -2.24 -6.24; Cu -1.26 -2.24 -6.24; Mo -0.01 -1.91 6.52; Mo -4.74 2.54 4.27; Mo 4.74 2.54 4.27; Mo -0.01 2.47 6.51; Cu 5.05 -3.05 -4.23; Cu -5.06 -3.05 -4.24; Cu -6.32 3.35 2.04; Mo 3.16 -1.88 6.50; Mo -3.17 -1.88 6.50; Cu 3.77 2.05 -6.27; Cu -3.79 2.05 -6.27; Mo -6.32 0.37 4.28; Mo 3.16 2.50 6.50; Mo -3.17 2.50 6.50; Cu 6.31 -0.86 -4.24; Cu -0.01 -4.41 -6.25; Cu 3.76 -2.33 -6.26; Cu 6.32 -3.77 -2.17; Cu -3.78 -2.33 -6.26; Mo 1.58 -4.09 6.51; Mo -1.59 -4.09 6.51; Mo 4.73 0.34 6.49; Mo -4.74 0.34 6.49; Cu 2.49 -4.46 -6.24; Cu 5.04 -0.18 -6.30; Cu -2.51 -4.46 -6.24; Cu -5.06 -0.18 -6.29; Cu 6.31 3.52 -4.24; Cu 1.26 0.78 -8.34; Cu -1.29 0.78 -8.34; Cu -0.01 -1.36 -8.37; Mo -6.32 -4.01 4.28; Mo -0.01 0.28 8.75; Cu 2.52 -1.53 -8.30; Cu -2.54 -1.53 -8.30; Cu -0.01 3.02 -8.37; Mo 4.73 -4.04 6.49; Mo -4.75 -4.04 6.49; Mo 1.57 -1.89 8.75; Mo -1.59 -1.90 8.75; Cu 2.52 2.85 -8.30; Cu -2.54 2.85 -8.30; Cu 3.77 0.50 -8.32; Cu 6.31 1.99 -6.31; Cu -3.79 0.50 -8.32; Cu 1.26 -3.59 -8.34; Cu -1.29 -3.59 -8.34; Mo 1.58 2.48 8.75; Mo -1.59 2.48 8.75; Cu 6.31 -2.39 -6.31; Mo 6.31 -1.84 6.49; Cu 5.04 -4.56 -6.30; Cu -5.06 -4.56 -6.30; Mo 3.15 0.32 8.74; Mo -3.17 0.32 8.74; Mo 6.32 2.54 6.49; Mo -0.01 4.66 8.75; Cu 3.77 -3.88 -8.32; Cu -3.79 -3.88 -8.32; Cu 5.03 -1.82 -8.38; Cu -5.05 -1.82 -8.38; Mo 4.73 -1.85 8.73; Cu 5.03 2.56 -8.38; Mo -4.75 -1.85 8.73; Cu -5.05 2.56 -8.38; Mo 4.73 2.53 8.73; Mo -4.75 2.53 8.73; Mo 3.15 4.70 8.74; Mo -3.17 4.70 8.74; Cu 6.31 0.31 -8.42; Mo 1.57 -0.56 -10.60; Mo -0.01 1.61 -10.61; Mo -1.59 -0.56 -10.60; Mo 6.31 0.35 8.73; Mo -0.01 -2.76 -10.61; Mo 3.15 1.68 -10.60; Mo -3.17 1.68 -10.60; Cu 6.31 -4.07 -8.42; Mo 1.57 3.82 -10.60; Mo -1.59 3.82 -10.60; Mo 3.15 -2.70 -10.60; Mo -3.17 -2.70 -10.60; Mo 6.31 -4.03 8.73; Mo 4.73 -0.47 -10.62; Mo -4.75 -0.47 -10.62; Mo 4.73 3.91 -10.62; Mo -4.75 3.91 -10.62; Mo 6.31 1.74 -10.64; Mo 6.31 -2.64 -10.64"}, "run_times": ["relaxations with the learned potential PET-MAD, which propose the guest's sites, 3 runs (108 to 184 atoms): 93 to 214 s each on 16 vCPUs (AMD EPYC, Intel Xeon).", "r²SCAN relaxation, 4 runs (108 to 109 atoms): 87 to 290 s each on 8 vCPUs (AMD EPYC).", "r²SCAN single point, with a search for lower electronic states, in the DFT code, 2 runs (108 to 184 atoms): 354 to 1,579 s each on 16 vCPUs (AMD EPYC).", "r²SCAN single point, with a search for lower electronic states, in the DFT code (108 atoms): 40 s on one H200.", "PBEsol stresses of the perfect crystal, for its lattice, in the DFT code (1 atoms): 4 s on 16 vCPUs (AMD EPYC).", "PBEsol single point, with a search for lower electronic states, in the DFT code, 2 runs (108 atoms): 292 to 319 s each on 8 vCPUs (AMD EPYC).", "RPBE stresses of the perfect crystal, for its lattice, in the DFT code (1 atoms): 5 s on 16 vCPUs (AMD EPYC).", "RPBE single point, with a search for lower electronic states, in the DFT code, 2 runs (108 atoms): 348 to 466 s each on 8 vCPUs (AMD EPYC).", "r²SCAN relaxation, 10 runs (184 atoms): 178 to 811 s each on 16 vCPUs (AMD EPYC, Intel Xeon, Intel Xeon 6975P-C).", "r²SCAN single point, with a search for lower electronic states, in the DFT code, 10 runs (184 to 185 atoms): 53 to 89 s each on one H100.", "PBEsol single point, with a search for lower electronic states, in the DFT code, 6 runs (184 to 185 atoms): 25 to 36 s each on one H100.", "RPBE single point, with a search for lower electronic states, in the DFT code, 6 runs (184 to 185 atoms): 27 to 40 s each on one H100.", "r²SCAN relaxation, 6 runs (184 to 185 atoms): 13 to 25 s each on one H100."]}